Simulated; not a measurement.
{"series": "Exchange of hydroxide, oxide or water for H₂O₂, to give Sn(IV) with 2 × peroxide, at a net charge of q", "what_changes": "the net charge q, by protons", "about": "These values are gathered from the members' own records, and the series may have further members that aren't given here. A pair of members is compared in the methods that have both. The methods disagree on it if two put it in opposite orders, each by more than any stated margin, and it's otherwise too close to tell if one is within that margin. Signs are counted likewise. A percentage is null where the mean size is within the margin. Agreement between methods doesn't show that they're right.", "quantities": [{"quantity": "log₁₀ K of exchange, with 12 outer waters", "methods_and_checks": ["Single points in def2-TZVPD and SMD water, with any CCSD(T) in a local approximation (DLPNO) and near its basis limit, on B3LYP-D4's structures and vibrations of the lowest forms that a learned potential proposed, at 25 °C. Any CCSD(T) has ωB97M-V's outer waters. All methods share their arrangements, which scatter by about 6 kJ/mol a solute, so small differences between members may be chance. We found too few measured constants of this sort to check it. As a rough guide, this is the check of our binding constants. Against 553 binding constants that were measured, or follow from measured constants, ωB97M-V's values with 12 outer waters were 2.5 powers of ten off on average (50% of their mean size), with a mean error of +1.8."], "members": [{"member": "q = 0", "note": "[Sn(HO₂)(OH)₃(H₂O)₂] + H₂O₂ ⇌ [Sn(HO₂)₂(OH)₂(H₂O)₂] + H₂O.", "ωB97M-V": -1.8, "PBE0-D3(BJ)": -1.2, "r²SCAN-D4": -1.8, "CCSD(T)": -1.9}, {"member": "q = −2", "note": "[Sn(HO₂)(OH)₅]²⁻ + H₂O₂ ⇌ [Sn(HO₂)₂(OH)₄]²⁻ + H₂O.", "ωB97M-V": 0.1, "PBE0-D3(BJ)": 0.2, "r²SCAN-D4": -0.3, "CCSD(T)": 0.4}], "agreement": {"margin": 0.5, "all methods": {"on_each_member's_sign": {"agree": 1, "disagree": 0, "too_close_to_tell": 1}, "on_each_pair's_order": {"agree": 1, "disagree": 0}}, "PBE0-D3(BJ) against ωB97M-V": {"on_each_member's_sign": {"agree": 1, "disagree": 0, "too_close_to_tell": 1}, "on_each_pair's_order": {"agree": 1, "disagree": 0}, "mean_difference": 0.35, "mean_absolute_difference_as_percent_of_the_mean_size": 36.8, "mean_absolute_difference_in_changes_between_members_as_percent_of_their_mean_size": 26.3}, "r²SCAN-D4 against ωB97M-V": {"on_each_member's_sign": {"agree": 1, "disagree": 0, "too_close_to_tell": 1}, "on_each_pair's_order": {"agree": 1, "disagree": 0}, "mean_difference": -0.2, "mean_absolute_difference_as_percent_of_the_mean_size": 21.1, "mean_absolute_difference_in_changes_between_members_as_percent_of_their_mean_size": 21.1}, "CCSD(T) against ωB97M-V": {"on_each_member's_sign": {"agree": 1, "disagree": 0, "too_close_to_tell": 1}, "on_each_pair's_order": {"agree": 1, "disagree": 0}, "mean_difference": 0.1, "mean_absolute_difference_as_percent_of_the_mean_size": 21.1, "mean_absolute_difference_in_changes_between_members_as_percent_of_their_mean_size": 21.1}}}, {"quantity": "log₁₀ K of exchange, with no outer waters", "methods_and_checks": ["Single points in def2-TZVPD and SMD water, with any CCSD(T) in a local approximation (DLPNO) and near its basis limit, on B3LYP-D4's structures and vibrations of the lowest forms that a learned potential proposed, at 25 °C. Each species' form was chosen by ωB97M-V, allowing for outer waters, and so needn't be its lowest without them, or in another method. We found too few measured constants of this sort to check it. As a rough guide, this is the check of our binding constants. Against 553 binding constants that were measured, or follow from measured constants, ωB97M-V's values with no outer waters were 9.3 powers of ten off on average (185% of their mean size), with a mean error of +9.3."], "members": [{"member": "q = 0", "note": "[Sn(HO₂)(OH)₃(H₂O)₂] + H₂O₂ ⇌ [Sn(HO₂)₂(OH)₂(H₂O)₂] + H₂O.", "ωB97M-V": -1.9, "PBE0-D3(BJ)": -1.7, "r²SCAN-D4": -1.0, "LC-ωPBE-D3(BJ)": -2.2, "CCSD(T)": -1.9}, {"member": "q = −2", "note": "[Sn(HO₂)(OH)₅]²⁻ + H₂O₂ ⇌ [Sn(HO₂)₂(OH)₄]²⁻ + H₂O.", "ωB97M-V": 1.8, "PBE0-D3(BJ)": 2.1, "r²SCAN-D4": 2.8, "LC-ωPBE-D3(BJ)": 1.6, "CCSD(T)": 2.2}], "agreement": {"margin": 0.5, "all methods": {"on_each_member's_sign": {"agree": 2, "disagree": 0}, "on_each_pair's_order": {"agree": 1, "disagree": 0}}, "PBE0-D3(BJ) against ωB97M-V": {"on_each_member's_sign": {"agree": 2, "disagree": 0}, "on_each_pair's_order": {"agree": 1, "disagree": 0}, "mean_difference": 0.25, "mean_absolute_difference_as_percent_of_the_mean_size": 13.5, "mean_absolute_difference_in_changes_between_members_as_percent_of_their_mean_size": 2.7}, "r²SCAN-D4 against ωB97M-V": {"on_each_member's_sign": {"agree": 2, "disagree": 0}, "on_each_pair's_order": {"agree": 1, "disagree": 0}, "mean_difference": 0.95, "mean_absolute_difference_as_percent_of_the_mean_size": 51.4, "mean_absolute_difference_in_changes_between_members_as_percent_of_their_mean_size": 2.7}, "LC-ωPBE-D3(BJ) against ωB97M-V": {"on_each_member's_sign": {"agree": 2, "disagree": 0}, "on_each_pair's_order": {"agree": 1, "disagree": 0}, "mean_difference": -0.25, "mean_absolute_difference_as_percent_of_the_mean_size": 13.5, "mean_absolute_difference_in_changes_between_members_as_percent_of_their_mean_size": 2.7}, "CCSD(T) against ωB97M-V": {"on_each_member's_sign": {"agree": 2, "disagree": 0}, "on_each_pair's_order": {"agree": 1, "disagree": 0}, "mean_difference": 0.2, "mean_absolute_difference_as_percent_of_the_mean_size": 10.8, "mean_absolute_difference_in_changes_between_members_as_percent_of_their_mean_size": 10.8}}}, {"quantity": "the product's shortest bond from the centre to that ligand, in Å", "methods_and_checks": ["B3LYP-D4 in C-PCM water, with no outer waters. Each species' form was chosen by ωB97M-V, allowing for outer waters, and so needn't be its lowest without them, or in another method."], "members": [{"member": "q = 0", "note": "In [Sn(HO₂)₂(OH)₂(H₂O)₂].", "B3LYP-D4": 2.088}, {"member": "q = −2", "note": "In [Sn(HO₂)₂(OH)₄]²⁻.", "B3LYP-D4": 2.138}]}]}